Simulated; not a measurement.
{"formula": "Sc2MnPt3Si4", "space_group": "P-4m2", "property": "magnetic ground state among collinear orders", "method": {"name": "r²SCAN", "program": "dft", "known_error": "On metals of V to Ni other than oxides and halides in our tests, it told rightly whether a magnet has a net moment or is an antiferromagnet in 82 of 96, made strong magnets' net moments 14% too large on average, and gave moments to 13 of 22 that have no magnetic order. Its competing phases and elements may have used any of our builds. Put on one zero, their energies agreed within 0.13 meV per atom in nine of ten, but about one magnetic run in fifty ended in another state."}, "notes": ["The moments are spins alone, and a site's is that within a sphere whose radius is about 0.4 of its atom's shortest bond.", "A label such as Si3 counts that element's sites, in the structure's order.", "The values with spin–orbit coupling rest on a further run, with no atom moved and the spins started along c. All the others leave it out.", "Plain r²SCAN's moments in the antiferromagnetic metals that we tested were about right where the measured ones are large, but 1 to 2 μB too high where those are about 2 μB or less. Plain r²SCAN also gives moments, small or large, to many metals that have no magnetic order."], "caution": "Some of these results are doubtful; see the notes after them.", "structure": {"cell": {"a": 3.867, "c": 10.719}, "sites": [["Sc", "2g", 0, 0.5, 0.234], ["Mn", "1a", 0, 0, 0], ["Pt", "1b", 0.5, 0.5, 0], ["Pt", "2g", 0, 0.5, 0.6363], ["Si", "1c", 0.5, 0.5, 0.5], ["Si", "1d", 0, 0, 0.5], ["Si", "2g", 0, 0.5, 0.856]], "relaxed_in": "r²SCAN", "starting_structure": "a calculated one from the Alexandria database"}, "values": {"magnetic_order": "antiferromagnetic", "kind_of_order_is_decided_in_this_method": true, "net_moment_μB_per_formula_unit": 0.0, "site_moments_μB": {"Mn": [3.36, -3.36], "Si3": [0.04, -0.04, 0.0]}, "with_spin_orbit": {"sizes_of_spin_moments_μB": {"Mn": 3.36}}, "without_it_on_the_same_k_points": {"sizes_of_spin_moments_μB": {"Mn": 3.37}}, "list_of_orders": [{"order": "the ground state's order (spins opposed in half of the Mn–Mn pairs at 3.88 Å and all at 10.64 Å)", "energy_meV_per_magnetic_atom": -185}, {"order": "spins opposed in half of the Mn–Mn pairs at 3.88 Å and none at 10.64 Å", "energy_meV_per_magnetic_atom": -175}, {"order": "parallel spins", "energy_meV_per_magnetic_atom": 0}, {"order": "spins opposed in none of the Mn–Mn pairs at 3.88 Å and all at 10.64 Å", "energy_meV_per_magnetic_atom": 0.4}, {"order": "spins opposed in all of the Mn–Mn pairs at 3.88 Å and none at 10.64 Å", "energy_meV_per_magnetic_atom": 79}]}, "ground_state": {"method": "r²SCAN", "program": "dft", "energy_above_hull_meV_per_atom": 19}, "notes_on_the_results": {"notes": ["By their coarse meshes of k-points, the list's energies can be several meV off.", "Spins are opposed in half of the Mn–Mn pairs at 3.87 Å and in all at 5.47 Å. The spins form alternating (101) layers, 3.6 Å apart.", "This is the lowest state found from six collinear starts. The list's distances and energies, per Mn, are from rougher runs with fewer k-points, on the structure relaxed from parallel spins. With the two compared states relaxed and with the full k-points, this state lies 186 meV per Mn below parallel spins. The list leaves out further states, from +85 up.", "In its magnetic order, a distortion shifts atoms by up to 0.01 Å, which is averaged out in the structure that is given."]}}